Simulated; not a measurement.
{"formula": "BaCu9Ge4", "space_group": "I4/mcm", "property": "surface energy and work function", "of": {"face": "(0 0 1)", "terminations": ["Ba, with 2 Cu at 0.86 Å beneath it as cut", "2 Cu, with 2 Ge at 0.69 Å beneath it as cut"]}, "method": {"name": "r²SCAN on a slab", "program": "dft", "known_error": "In our r²SCAN tests, work functions were 0.2 eV too low on average and up to 0.7 (37 faces of 16 crystals), and five elements' mean surface energies within 21% of measurement; compounds' are untested."}, "notes": ["The surface stress is rough: in our test on one face of a metal, it went from 0.8 to 1.9 N/m with the mesh and the thickness.", "The cut breaks 23.3 Ba–Cu (3.43 to 3.48 Å), 11.6 Ba–Ge (3.42 Å), 11.6 Cu–Cu (2.59 Å) and 11.6 Cu–Ge (2.53 Å) bonds per nm², for the two new faces together.", "The slab's two sides differ, so its energy and stress are their means, and any pair of numbers is in the order of the terminations.", "The slab is bare and stoichiometric. A learned potential (PET-OMat) chose its cut and starting positions, from which r²SCAN relaxed it, with its middle held. A reconstruction may have been missed, and no other thickness was tried."], "structure": {"cell": {"a": 8.29, "c": 11.956}, "sites": [["Ba", "4a", 0, 0, 0.25], ["Cu", "4d", 0, 0.5, 0], ["Cu", "16k", 0.0616, 0.2049, 0], ["Cu", "16l", 0.1162, 0.6162, 0.3223], ["Ge", "16l", 0.1785, 0.6785, 0.1198]], "relaxed_in": "r²SCAN", "starting_structure": "a measured one from the Crystallography Open Database", "slab": {"atoms": 56, "thickness_A": 12.0, "surface_cell": {"a": 8.29, "b": 8.29, "gamma": 90.0}}}, "values": {"mean_surface_energy_J_per_m2": 1.08, "work_function_eV": [2.0, 4.55], "mean_tensile_surface_stress_averaged_over_directions_N_per_m": 1.5, "outer_atoms_move_out_from_slab_middle_A": [{"Ba": -0.06}, {"Cu": -0.18}]}, "ground_state": {"method": "r²SCAN", "program": "dft", "energy_above_hull_meV_per_atom": 0, "magnetic_order": "none"}, "notes_on_the_results": {"notes": ["Another cut of this face gives 1.02 J/m²."]}, "run_times": {"this_property": ["The learned potential PET-OMat, first guess at the structure, which DFT may not use (28 atoms): 8 s on 4 vCPUs (AMD EPYC).", "The learned potential PET-OMat, screening and relaxations of candidate slabs, 3 runs (at most 112 atoms): from 1.8 min (1 face) to 6.6 min (12 faces) on 16 vCPUs (AMD EPYC), summing to 11 min.", "r²SCAN relaxation in a fixed cell, 6 runs (cell with vacuum): from 51 s (56 atoms, 25 k-points, 4 steps) to 7.8 min (112 atoms, 15 k-points, 5 steps) on 16 vCPUs, summing to 15 min.", "r²SCAN single point, 10 runs: from 57 s (56 atoms, 49 k-points, cell with vacuum) to 9.3 min (112 atoms, 28 k-points, cell with vacuum) on 16 vCPUs, summing to 27 min.", "Together these used 14 vCPU-hours.", "These runs were for 6 cuts of its faces together."]}}